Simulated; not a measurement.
{"formula": "WGa4", "space_group": "Im-3m", "property": "relaxed structure and formation energy", "method": {"name": "r²SCAN", "program": "our DFT code", "known_error": "On alloys and other crystals with few anions or none in our tests, it missed measured formation enthalpies by 0.05 eV per atom and volumes by 1.5% on average. Its competing phases and elements may have used any of our builds. Put on one zero, their energies agreed within 0.13 meV per atom in nine of ten, but about one magnetic run in fifty ended in another state."}, "notes": ["A learned potential took the relaxation's first steps, and DFT finished it. No distortion of lower symmetry was looked for, except any that an order of spins or orbitals brings, so the crystal may be unstable against one.", "The values with spin–orbit coupling rest on a further run, with no atom moved. All the others leave it out. In our tests on six compounds, our DFT code and VASP differed by 0.01 eV per atom on average in the coupling's effect on the formation energy.", "The hull is built from a list of measured and predicted phases of these elements, in the same method. Most of those were relaxed by a learned potential and then loosely by DFT, which in a few left the potential's cell as it was.", "In our tests the cohesive energies of 22 transition metals missed by 0.4 eV per atom on average, and a compound carries its elements' errors in proportion.", "The states at the Fermi level are averaged over about 0.1 eV.", "The formation energy is relative to bcc W and α-Ga."], "structure": {"cell": {"a": 5.844}, "sites": [["W", "2a", 0, 0, 0], ["Ga", "8c", 0.25, 0.25, 0.25]], "relaxed_in": "r²SCAN", "before_relaxation": {"source": "a calculated one from the Alexandria database", "space_group": "Im-3m", "cell": {"a": 5.9}, "sites": [["W", "2a", 0, 0, 0], ["Ga", "8c", 0.25, 0.25, 0.25]]}}, "values": {"formation_energy_eV_per_atom": -0.091, "energy_above_hull_meV_per_atom": 0, "cohesive_energy_eV_per_atom": 3.96, "band_gap_eV": 0.0, "states_at_fermi_level_per_eV_per_atom": 0.04, "unenhanced_sommerfeld_coefficient_mJ_per_K2_per_mol_of_atoms": 0.11, "density_g_per_cm3": 7.7, "volume_Å3_per_atom": 19.96, "magnetic_order": "none", "formation_energy_with_spin_orbit_eV_per_atom": -0.078, "band_gap_with_spin_orbit_eV": 0.0, "states_at_fermi_level_with_spin_orbit_per_eV_per_atom": 0.04, "dimensions_of_bonding": 3, "is_polar": false, "nearest_neighbours_Å": {"W–Ga": 2.53}, "neighbours": {"W": "8 Ga at 2.53 Å [cube]", "Ga": "2 W at 2.53 Å (180° apart) and 6 Ga at 2.92 Å"}, "lowest_mixture_of_other_formulas": [{"formula": "Ga", "share_of_atoms": 0.8}, {"formula": "W", "share_of_atoms": 0.2}], "energy_above_that_mixture_meV_per_atom": -91}, "notes_on_the_results": {"notes": ["Learned potentials relaxed some other structures of this formula and put them higher, and DFT didn't calculate them. The nearest is in space group Cm, and is estimated to lie about 70 meV per atom higher.", "The relaxed crystal is itself among the listed phases, one built by analogy with a form of CrGa₄.", "No moments survive from a start with parallel spins.", "It has no gap, as the valence and conduction bands overlap, by at least 0.32 eV.", "With spin–orbit coupling it has no gap, as the valence and conduction bands overlap by at least 0.26 eV. Without it there is none, as they overlap by at least 0.32 eV. The two overlaps come from different k-points, so a change in them needn't all be the coupling's."]}, "run_times": {"relaxation_and_ground_state": ["The learned potential PET-MAD, first guess at the structure, which DFT may not use (5 atoms): 12 s on 4 vCPUs (AMD EPYC).", "Our DFT code, r²SCAN single point, 4 runs (5 atoms): from 5 s (10×10×10 k-mesh) to 8 s (5×5×5 k-mesh, spin-polarised) on 4 vCPUs (AMD EPYC), summing to 26 s.", "Our DFT code, r²SCAN relaxation (5 atoms, 8×8×8 k-mesh, 4 steps): 6 s on 4 vCPUs (AMD EPYC).", "Our DFT code, r²SCAN single point with band energies, 3 runs (5 atoms, 8×8×8 k-mesh): from 6 s (bands at 9 k-points) to 10 s (bands at 257 k-points) on 4 vCPUs (AMD EPYC), summing to 24 s.", "Our DFT code, r²SCAN single point with density of states (5 atoms, 6×6×6 k-mesh, 12×12×12 k-mesh for the density of states): 9 s on 4 vCPUs (AMD EPYC).", "Our DFT code, r²SCAN+SOC single point with density of states (5 atoms, 6×6×6 k-mesh, 12×12×12 k-mesh for the density of states): 8 s on 16 vCPUs (AMD EPYC).", "Our DFT code, r²SCAN+SOC single point with band energies (5 atoms, 6×6×6 k-mesh, bands at 10 k-points): 8 s on 4 vCPUs (AMD EPYC).", "Together these used 7.8 vCPU-minutes."]}}